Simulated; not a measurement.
{"material": "P6₃/mmc Ti₂AlN(0001) on I4₁md NbAs(101)", "family": "joints between two conductors", "design": {"substrate": "NbAs", "film": "Ti2AlN", "fit": 1}, "method": "One abrupt interface between two stoichiometric slabs in vacuum, at 0 K, with the film strained to the substrate. Indices are on the axes of each space group's standard setting. Each crystal was relaxed beforehand in r²SCAN+rVV10 in VASP. The learned potential PET-MAD ranked its faces and endings, and with D3 chose the arrangement, and but for magnetic metals and some other magnets set the film's thinning and inner displacements and each slab's far face, which DFT holds as they are. r²SCAN+rVV10 in our DFT code (PAW, 480 eV, dipole correction) relaxed up to 6 Å on each side of the interface, and the same atoms of each slab alone, for up to three pairs of endings. The values are those of the pair with the highest work of separation less the cost of its two cuts, which is the potential's less what the bare slabs gain in DFT.", "check_against_measurements": {"summary": "The works were compared with published values for 30 pairs. The 6 pairs of solid elements, whose values rest on estimated surface energies, were 0.27 J/m² off (root mean square), but the 24 of a metal on a carbide, nitride or boride, mostly measured as liquid drops and then raised by 28% (the median by which the solid metals' calculated surface energies exceed their liquids' measured surface tensions), were 1.3 J/m² too high on average, and their differences hardly beat predicting none (1.15 against 1.26 J/m²). The work functions of 41 faces, nearly all of elements, were 0.31 eV off, and 0.11 eV too low on average. Works between other compounds, and the distance, are unchecked. About a fifth of the library was added after this comparison: most of its magnets, ordered alloys and semimetals, every crystal of over 24 atoms, and those with Pr, Nd or a noble gas.", "properties": {"work of separation": {"bar": "missed, with an error in a change of 1.18 J/m², against a bar of 0.45 and 1.44 for predicting no change", "least_change_taken_as_resolved": "1.45 J/m²"}, "contact potential": {"bar": "missed, with an error in a change of 0.41 eV, against a bar of 0.30 and 0.82 for predicting no change", "least_change_taken_as_resolved": "0.45 eV"}}}, "warnings": ["Nothing tests how far the two crystals would react in time, or whether this interface could be grown. Other faces, endings or oxygen contents can give very different values."], "substrate": {"formula": "NbAs", "space_group": "I4_1md", "lattice_lengths_A": [3.454, 3.454, 11.718], "face": "(101)", "cells_in_the_ending": 1, "outer_planes_before_relaxing": "As, Nb at 0.6 Å, Nb at 1.4 Å, As at 2.5 Å", "on_the_relaxed_bare_face": "each element's outermost atom lies at a depth of 0.0 Å for As and 0.7 Å for Nb", "bare_work_function_eV": 4.46}, "film": {"formula": "Ti2AlN", "space_group": "P6_3/mmc", "lattice_lengths_A": [2.975, 2.975, 13.605], "face": "(0001)", "cells_in_the_ending": 1, "outer_planes_before_relaxing": "Ti, N at 1.2 Å, Ti at 2.3 Å", "on_the_relaxed_bare_face": "each element's outermost atom lies at a depth of 0.0 Å for Ti, 1.1 Å for N and 4.5 Å for Al", "note": "The lattice lengths are the unstrained crystal's, and the bare levels the strained film's.", "bare_work_function_eV": 4.9}, "fit": "8 cells of Ti₂AlN(0001) on 3 of NbAs(101), with [14-50] along [1-3-1], in 63.3 Å² and 112 atoms; the film is strained by +2.7% and +0.5% in the plane and −0.8% along its normal", "values": {"work_of_separation_J_per_m2": 4.0, "shortest_distance_across_A": 2.38, "contact_potential_eV": 0.44}, "standard_errors": {}, "definitions": {"work_of_separation_J_per_m2": "The energy to part the interface into two relaxed slabs, with the film still strained.", "shortest_distance_across_A": "The shortest distance between an atom of the substrate and one of the film.", "contact_potential_eV": "The film's work function less the substrate's, on the bare faces that join."}, "search": ["the learned potential PET-MAD, with D3's dispersion, relaxed 32 placings of 4 pairs of endings, and has a work of separation of 4.55 J/m² for this one", "NbAs ends, before relaxing and in one cell of its face, in As, Nb at 0.6 Å, Nb at 1.4 Å, As at 2.5 Å", "Ti₂AlN ends, before relaxing and in one cell of its face, in Ti, N at 1.2 Å, Ti at 2.3 Å"], "other_endings": ["in the same DFT with NbAs ending in As, As at 0.8 Å, Nb at 1.4 Å, Nb at 2.2 Å, which ranks 0.21 J/m² behind: contact potential −0.46 eV and work of separation 3.97 J/m², with a bare work function of 5.36 eV for NbAs and Ti–As nearest across (its joined cell's furthest atom, of As, moved 0.41 Å)"], "bonding": "shortest distance across 2.38 Å (Ti–As, the film's atom first); contacts within 1.17 times their covalent radii and 0.7 Å of both atoms' shortest: Ti–As 11.1 per nm² at 2.38–2.68 Å, Ti–Nb 11.1 per nm² at 2.74–3.38 Å", "structure": {"cell_A": [[-5.18, -6.108, 0.0], [5.18, -6.108, 0.0], [0.0, 0.0, 40.32]], "symbols": "As Nb Nb As As Nb Nb As As Nb Nb As As Nb Nb As As Nb Nb As As Nb Nb As As Nb Nb As As Nb Nb As As Nb Nb As As Nb Nb As As Nb Nb As As Nb Nb As Al Ti N Ti Al Ti N Ti Al Ti N Ti Al Ti N Ti Al Ti N Ti Al Ti N Ti Al Ti N Ti Al Ti N Ti Al Ti N Ti Al Ti N Ti Al Ti N Ti Al Ti N Ti Al Ti N Ti Al Ti N Ti Al Ti N Ti Al Ti N Ti", "substrate_atoms": 48, "positions_from_the_learned_potential_A": [[-0.02, -1.37, 7.43], [0.0, -3.53, 8.7], [3.45, -7.02, 9.39], [-1.73, -5.07, 9.92], [-0.0, -2.26, 10.85], [-0.0, -4.66, 11.9], [3.45, -7.95, 12.74], [-1.73, -6.07, 13.3], [0.0, -3.26, 14.13], [-0.0, -5.67, 15.2], [-1.72, -2.79, 16.03], [-0.0, -0.89, 16.57], [-0.01, -4.28, 17.34], [3.48, -6.52, 18.58], [-1.66, -4.0, 19.3], [-0.01, -2.08, 19.38], [-1.75, -7.48, 7.43], [-1.72, -9.63, 8.7], [-3.46, -7.02, 9.39], [1.73, -5.07, 9.92], [-1.73, -8.37, 10.85], [3.45, -4.66, 11.9], [-3.45, -7.95, 12.74], [1.73, -6.07, 13.3], [-1.73, -9.36, 14.13], [3.44, -5.63, 15.22], [1.73, -2.79, 16.04], [-1.73, -7.02, 16.67], [3.44, -4.22, 17.39], [-3.49, -6.52, 18.58], [1.65, -3.99, 19.29], [-1.82, -8.13, 19.82], [1.7, -7.48, 7.43], [1.73, -9.63, 8.7], [-0.0, -7.02, 9.39], [0.0, -11.18, 9.92], [1.72, -8.37, 10.85], [-3.45, -4.66, 11.9], [0.0, -7.95, 12.74], [0.0, -12.17, 13.3], [1.73, -9.36, 14.13], [-3.44, -5.64, 15.22], [0.0, -8.9, 16.07], [1.73, -7.02, 16.67], [-3.44, -4.22, 17.38], [0.0, -6.52, 18.74], [0.02, -9.91, 19.26], [1.82, -8.12, 19.78], [0.82, -6.54, 32.89], [2.55, -6.54, 30.68], [1.69, -8.06, 29.52], [0.83, -6.53, 28.38], [2.56, -6.53, 26.19], [0.82, -6.52, 23.98], [1.69, -8.04, 22.92], [2.49, -6.47, 21.66], [-1.77, -5.01, 32.89], [-0.04, -5.01, 30.68], [-0.9, -6.53, 29.52], [-1.76, -5.01, 28.38], [-0.03, -5.01, 26.19], [-1.76, -5.02, 23.98], [-0.9, -6.52, 22.82], [-0.03, -4.99, 21.64], [3.41, -5.01, 32.89], [-0.04, -11.12, 30.68], [4.28, -6.53, 29.52], [3.42, -5.01, 28.38], [-0.03, -11.11, 26.19], [3.43, -5.03, 23.99], [4.26, -6.55, 22.81], [-0.04, -11.15, 21.68], [0.82, -3.48, 32.89], [2.55, -3.48, 30.68], [1.69, -5.01, 29.52], [0.83, -3.48, 28.38], [2.56, -3.48, 26.19], [0.83, -3.49, 24.0], [1.68, -5.0, 22.88], [2.6, -3.49, 21.8], [3.41, -8.07, 32.89], [-0.04, -1.96, 30.68], [-0.9, -3.48, 29.52], [3.42, -8.06, 28.38], [-0.03, -1.95, 26.19], [3.41, -8.05, 23.99], [-0.9, -3.49, 22.88], [-0.05, -2.0, 21.77], [-1.77, -8.07, 32.89], [-0.04, -8.06, 30.68], [-0.9, -9.59, 29.52], [-1.76, -8.06, 28.38], [-0.03, -8.06, 26.19], [-1.76, -8.05, 23.98], [-0.86, -9.6, 22.88], [0.0, -8.06, 21.7], [-4.36, -6.54, 32.89], [-2.63, -6.54, 30.68], [-3.49, -8.06, 29.52], [-4.35, -6.53, 28.38], [-2.62, -6.53, 26.19], [-4.35, -6.54, 23.97], [-3.48, -8.04, 22.82], [-2.57, -6.47, 21.64], [0.82, -9.59, 32.89], [-2.63, -3.48, 30.68], [-3.49, -5.01, 29.52], [0.83, -9.59, 28.38], [-2.62, -3.48, 26.19], [0.83, -9.6, 24.0], [-3.5, -5.02, 22.84], [-2.67, -3.48, 21.79]], "relaxed_positions_A": [[-0.02, -1.37, 7.43], [0.0, -3.53, 8.7], [3.45, -7.02, 9.39], [-1.73, -5.07, 9.92], [-0.0, -2.26, 10.85], [-0.0, -4.66, 11.9], [3.45, -7.95, 12.74], [-1.73, -6.07, 13.3], [0.0, -3.26, 14.13], [-0.0, -5.65, 15.21], [-1.73, -2.81, 16.04], [0.0, -0.91, 16.58], [-0.01, -4.29, 17.38], [3.47, -6.55, 18.52], [-1.65, -4.0, 19.34], [-0.02, -2.03, 19.48], [-1.75, -7.48, 7.43], [-1.72, -9.63, 8.7], [-3.46, -7.02, 9.39], [1.73, -5.07, 9.92], [-1.73, -8.37, 10.85], [3.45, -4.66, 11.9], [-3.45, -7.95, 12.74], [1.73, -6.07, 13.3], [-1.73, -9.36, 14.13], [3.44, -5.63, 15.23], [1.73, -2.81, 16.04], [-1.71, -7.03, 16.67], [3.43, -4.21, 17.45], [-3.48, -6.56, 18.54], [1.62, -3.98, 19.34], [-1.82, -8.12, 19.87], [1.7, -7.48, 7.43], [1.73, -9.63, 8.7], [-0.0, -7.02, 9.39], [0.0, -11.18, 9.92], [1.72, -8.37, 10.85], [-3.45, -4.66, 11.9], [0.0, -7.95, 12.74], [0.0, -12.17, 13.3], [1.73, -9.36, 14.13], [-3.44, -5.63, 15.23], [-0.0, -8.93, 16.08], [1.71, -7.03, 16.66], [-3.43, -4.23, 17.44], [0.0, -6.57, 18.73], [0.03, -9.91, 19.32], [1.84, -8.1, 19.84], [0.83, -6.53, 33.0], [2.56, -6.53, 30.78], [1.7, -8.06, 29.62], [0.84, -6.53, 28.49], [2.57, -6.53, 26.29], [0.82, -6.51, 24.06], [1.68, -8.03, 22.98], [2.47, -6.46, 21.73], [-1.76, -5.01, 33.0], [-0.03, -5.0, 30.78], [-0.89, -6.53, 29.62], [-1.75, -5.0, 28.49], [-0.02, -5.0, 26.29], [-1.76, -5.01, 24.07], [-0.9, -6.51, 22.89], [-0.05, -4.96, 21.71], [3.42, -5.01, 33.0], [-0.03, -11.11, 30.78], [4.29, -6.53, 29.62], [3.43, -5.0, 28.49], [-0.02, -11.11, 26.29], [3.43, -5.02, 24.07], [4.25, -6.55, 22.87], [-0.05, -11.14, 21.77], [0.83, -3.48, 33.0], [2.56, -3.48, 30.78], [1.7, -5.0, 29.62], [0.84, -3.47, 28.49], [2.57, -3.47, 26.29], [0.83, -3.49, 24.09], [1.67, -4.99, 22.95], [2.58, -3.48, 21.86], [3.42, -8.06, 33.0], [-0.03, -1.95, 30.78], [-0.89, -3.47, 29.62], [3.43, -8.06, 28.49], [-0.02, -1.95, 26.29], [3.41, -8.03, 24.06], [-0.92, -3.49, 22.96], [-0.05, -2.01, 21.85], [-1.76, -8.06, 33.0], [-0.03, -8.06, 30.78], [-0.89, -9.58, 29.62], [-1.75, -8.06, 28.49], [-0.02, -8.05, 26.29], [-1.76, -8.04, 24.07], [-0.87, -9.59, 22.95], [-0.01, -8.06, 21.78], [-4.35, -6.53, 33.0], [-2.62, -6.53, 30.78], [-3.48, -8.06, 29.62], [-4.34, -6.53, 28.49], [-2.61, -6.53, 26.29], [-4.34, -6.53, 24.05], [-3.47, -8.04, 22.9], [-2.56, -6.45, 21.7], [0.83, -9.59, 33.0], [-2.62, -3.48, 30.78], [-3.48, -5.0, 29.62], [0.84, -9.58, 28.49], [-2.61, -3.47, 26.29], [0.83, -9.58, 24.08], [-3.5, -5.02, 22.91], [-2.68, -3.5, 21.85]], "largest_force_eV_per_A": 0.029}, "run_times": ["structure search with the learned potential PET-MAD and D3 (112 atoms): 149 s on 16 vCPUs (Intel Xeon).", "r²SCAN+rVV10 relaxation of a slab in our DFT code, 5 runs (48 to 112 atoms): 55 to 207 s each on 16 vCPUs (AMD EPYC, Intel Xeon).", "r²SCAN+rVV10 single point of a slab in our DFT code, 5 runs (48 to 112 atoms): 34 to 214 s each on 16 vCPUs (Intel Xeon)."]}